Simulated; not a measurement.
{"formula": "Bi2CuSnS5", "space_group": "Cmc2_1", "property": "Mössbauer parameters", "of": {"nucleus": "119Sn"}, "method": {"name": "r²SCAN", "program": "dft", "known_error": "In our tests its isomer shifts missed 27 measured ones by 0.12 mm/s on average, and its splittings were typically a quarter off, and too large for tin(II)."}, "notes": ["The parameters are for atoms at rest. Velocities are for the γ ray of 23.87 keV. The splitting has the sign of eQVzz, for the excited level's tabulated quadrupole moment Q of −132 mb (Stone, IAEA, INDC(NDS)-0833, 2021).", "The isomer shift is against CaSnO₃ or SnO₂, from the density at the nucleus by a straight line that is fitted to the measured shifts of 27 sites. How well it ranks similar crystals hasn't been tested.", "Spin–orbit coupling is left out, which can move the gradients at and beside Bi and Sn. In our tests it moved some heavy elements' by next to nothing, and Bi's in Bi₂Se₃ by over half."], "structure": {"cell": {"a": 3.896, "b": 17.137, "c": 12.435}, "sites": [["Bi", "4a", 0, 0.0983, 0], ["Bi", "4a", 0, 0.1422, 0.432], ["Cu", "4a", 0, 0.4973, 0.733], ["Sn", "4a", 0, 0.2024, 0.7353], ["S", "4a", 0, 0.0514, 0.795], ["S", "4a", 0, 0.2901, 0.0914], ["S", "4a", 0, 0.2931, 0.3921], ["S", "4a", 0, 0.366, 0.7792], ["S", "4a", 0, 0.4962, 0.0475]], "relaxed_in": "r²SCAN", "starting_structure": "a calculated one from the Alexandria database"}, "values": {"sites": {"Sn": {"isomer_shift_mm_per_s": 2.79, "quadrupole_splitting_mm_per_s": -0.27, "Vzz_1e21_V_per_m2": 3.22, "asymmetry": 0.36, "Vzz_axis": "at 77° to its shortest bond (to S)"}}}, "ground_state": {"method": "r²SCAN", "program": "dft", "energy_above_hull_meV_per_atom": 69, "magnetic_order": "none"}, "notes_on_the_results": {"notes": ["By Löwdin's projections, Sn's valence shell holds 1.60 s and 1.80 p electrons, of which the p orbital along the axis of Vzz holds 0.60 electrons, and the two across it 0.60 each on average. These counts move charge from anions to cations, so they compare only between sites with like neighbours, and to about 0.03 electron. In our tests an imbalance of under 0.2 electron followed the gradient poorly. In a few test crystals an s electron was worth about +3.6 mm/s of shift, and a p electron −0.4."]}, "run_times": {"this_property": ["r²SCAN single point with electric field gradients, 2 runs (18 atoms): 26 s (240 k-points) and 42 s (540 k-points) on 16 vCPUs (AMD EPYC).", "r²SCAN single point (18 atoms, 240 k-points): 38 s on 16 vCPUs (AMD EPYC).", "Together these used 28 vCPU-minutes."]}}